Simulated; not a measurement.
{"formula": "In2Se5", "space_group": "Cc", "property": "refractive index and optical absorption", "method": {"name": "r²SCAN+rVV10 by independent particles, moved to HSE06's gap, without excitons, local fields, phonons or spin–orbit coupling", "program": "dft", "known_error": "In our tests on 54 crystals with direct gaps over 1.2 eV, it missed the refractive index measured below the gap by 3% on average, while Abbe numbers were about a quarter too high, and absorption near the edge was often only half the measured."}, "notes": ["Local fields would lower the index and the absorption most for light polarised perpendicular to its layers. In our tests on four layered semiconductors, that index less the one within the layers was 0.2 to 0.6 too high, so a large birefringence may be half the real one, and a small one many times too small or of the wrong sign.", "The onsets share the error of HSE06's gap. In our tests on 150 semiconductors to which it gave 1 to 4 eV, HSE06 missed the measured gap by 0.3 eV on average, and was up to about 1 eV too narrow in ionic ones.", "The remaining notes are on the crystal's structure and ground state.", "The gap in r²SCAN+rVV10 is typically 20 to 30% too narrow, by our tests."], "caution": "Some of these results are doubtful; see the notes after them.", "structure": {"cell": {"a": 4.091, "b": 15.516, "c": 12.247, "beta": 93.76}, "sites": [["In", "4a", 0, -0.0025, 0], ["In", "4a", 0.0418, 0.3797, 0.1914], ["Se", "4a", 0.0438, 0.0156, 0.7234], ["Se", "4a", 0.0786, 0.311, 0.6002], ["Se", "4a", 0.405, 0.3442, 0.4496], ["Se", "4a", 0.4629, 0.2765, 0.7476], ["Se", "4a", 0.4907, 0.1058, 0.4704]], "relaxed_in": "r²SCAN+rVV10", "starting_structure": "a guess, made by putting other elements into another crystal's structure, and relaxing or resizing it with learned potentials"}, "values": {"refractive_index_at_long_wavelengths": 2.82, "electronic_permittivity": 7.98, "refractive_index_at_589_nm": 3.27, "refractive_index_at_589_nm_by_polarisation": {"along b": 3.22, "along a": 3.23, "perpendicular to the ab plane": 3.35}, "birefringence_at_long_wavelengths": 0.165, "birefringence_at_589_nm": 0.124, "abbe_number": null, "onset_of_direct_absorption_at_1_per_μm_eV": 2.05, "onset_above_band_gap_eV": 0.16, "onset_of_direct_absorption_at_10_per_μm_eV": 2.75, "direct_absorption_at_589_nm_per_μm": 1.4, "efficiency_of_an_ideal_solar_cell_0.5_μm_thick_by_direct_absorption_percent": 19.6}, "ground_state": {"method": "r²SCAN+rVV10", "program": "dft", "energy_above_hull_meV_per_atom": 19, "magnetic_order": "none"}, "notes_on_the_results": {"notes": ["Every transition is moved up by 0.45 eV, which makes the least direct gap 1.97 eV, as in HSE06. The band gap in HSE06 is 1.89 eV, and without phonons nothing is absorbed between the two.", "The transition across r²SCAN+rVV10's least direct gap, at Γ, is allowed: its Kane energy 2|p|²/m is 1.27 eV, as a mean over polarisations.", "Some polarisation reaches 1 per μm at 1.98 eV, and at 2.43 eV all of them do, a spread of 0.45 eV. The first polarisation lies along b and the last at 33° from a, 90° apart.", "Up to 9 eV, the mean ε₂, smoothed, has peaks of 11 at 3.4 eV and 7.7 at 6.9 eV.", "Light of 589 nm lies above the direct gap, so the index there is the real part of a complex one, which we haven't tested and which can change fast with the wavelength. The mean index rises by 0.3580 from 656 to 486 nm, for an Abbe number of 6.3, which doesn't count, since the crystal absorbs at or near those wavelengths.", "Sunlight (AM1.5G) offers 17.1 mA/cm² above the band gap of 1.89 eV, of which a film 500 nm thick on a mirror, with no reflection at its front, absorbs 13.4 by direct transitions. With only the radiative loss of a perfect absorber with that gap, a film's efficiency would be 19.6%.", "The remaining notes are on the crystal's structure and ground state.", "An estimate puts this formula's other structure higher. It rests on a stored DFT result in the DFT code's r²SCAN, shifted by a fit to the scale of the DFT code's r²SCAN+rVV10. Only the shift depends on a structure that a learned potential relaxed."]}, "run_times": {"this_property": ["HSE06 single point with band energies (14 atoms, 45 k-points, bands at 3 k-points): 74 s on 16 vCPUs (AMD EPYC).", "r²SCAN+rVV10 single point with independent-particle optics, 2 runs (14 atoms, 60 k-points): 90 s (1 k-point for the optics, 26 empty bands) and 20 min (70 empty bands) on 4 vCPUs (AMD EPYC).", "Together these used 1.8 vCPU-hours."]}}